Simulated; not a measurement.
{"formula": "CsScCrCl6", "space_group": "C2", "property": "magnetic ordering temperature, exchange couplings and magnons", "method": {"name": "r²SCAN+U+rVV10 (U = 1 eV on Cr) fit to collinear orders' energies, with a classical Monte Carlo", "program": "The DFT code and UppASD 6.0.2", "known_error": "On oxides and fluorides with a U it was mostly too low, and came within a quarter of the measured ordering temperature for 7 of 9 in our first test but only 1 of 11 in a second, where it gave 0.1 to 2 times the measured one, and it was far too high for a ferromagnetic iodide."}, "notes": ["These values belong to the calculated collinear order, which may well not be the real one, and another order would have others.", "The couplings are from the energies of collinear orders, with the relaxed crystal held. 12 runs were made, in cells of up to 36 atoms. The k-meshes have 15 to 24 points.", "The model leaves out anisotropy, which can hold a collinear order against a small gain.", "The Curie–Weiss temperature is much rougher than an ordering temperature, and can have the wrong sign where couplings compete.", "A coupling's neighbours are the number of such pairs that an atom of its first site has, on average.", "With the same couplings, quantum spins S would have mean-field and Curie–Weiss temperatures (S + 1)/S times as large as these classical ones.", "With a U the couplings and magnons may still be too strong. Classical spins order too low, which can hide that in the temperature.", "The remaining notes are on the crystal's structure and ground state.", "In our tests on five chlorides and bromides, the gap in r²SCAN with a U was up to 1.5 eV too narrow.", "r²SCAN+U+rVV10 can choose the wrong magnetic order, or give one to a crystal that really has none."], "caution": "Some of these results are doubtful; see the notes after them.", "values": {"curie_temperature_K": null, "mean_field_temperature_K": null, "curie_weiss_temperature_K": 1.9, "model_keeps_the_order": false, "magnon_bandwidth_meV": null, "mean_spins_with_what_they_induce_μB": {"Cr": 4.0}, "chief_couplings": [{"pair": "Cr–Cr", "distance_Å": 6.39, "neighbours": 4, "J_meV": 0.17}, {"pair": "Cr–Cr", "distance_Å": 6.66, "neighbours": 2, "J_meV": -0.11}]}, "structure": {"cell": {"a": 6.657, "b": 10.902, "c": 7.766, "beta": 92.88}, "sites": [["Cs", "2a", 0, 0, 0], ["Sc", "2b", 0, 0.3452, 0.5], ["Cr", "2b", 0, 0.6848, 0.5], ["Cl", "4c", 0.128, 0.5236, 0.6839], ["Cl", "4c", 0.1714, 0.2067, 0.704], ["Cl", "4c", 0.1855, 0.8383, 0.6677]], "relaxed_in": "r²SCAN+U+rVV10 (U = 1 eV on Cr)", "starting_structure": "a calculated one from the Alexandria database"}, "ground_state": {"method": "r²SCAN+U+rVV10", "program": "dft", "energy_above_hull_meV_per_atom": 42, "magnetic_order": "ferromagnetic", "kind_of_order_is_decided_in_this_method": false}, "notes_on_the_results": {"notes": ["They are fitted to E = −Σ J e·e over pairs of unit vectors, so a positive J favours parallel spins. There are 3 couplings, out to 7.8 Å, which take in those of longer bonds. Of the couplings, 1 is too small to tell from none, and taken as none. The fit misses the energies by 0.00 meV per spin, where those energies span 0.70 meV per spin.", "All of one atom's couplings add up to: Cr +0.48 meV.", "Cooled in UppASD, the model ends in a spiral or canted state, 0.01 meV per spin below this order. That gain is 3.3% of the cooled state's energy. In that state the Cr–Cr pairs at 6.39 Å that are parallel in this order have a mean cosine of +0.81, and the Cr–Cr pairs at 6.66 Å that are parallel in this order have a mean cosine of +0.31.", "In a classical Monte Carlo (UppASD) the cooled state orders at 0.46 K, against 1.9 K in mean field. Since that state isn't the collinear order that was calculated, neither of its temperatures is given as a value. In one direction its order has next to no stiffness, since its layers or chains are hardly coupled or since couplings cancel, and a lone layer or chain of such spins never quite orders. So the Monte Carlo's figure is only an estimate: the temperature at which the order spreads across the finite sample that was simulated, or across one of its layers. Whether and where the real crystal orders would depend on its anisotropy and on quantum fluctuations, which are left out.", "The remaining notes are on the crystal's structure and ground state.", "The magnetic order is undecided, since the lowest states are too close to rank with confidence."]}, "run_times": {"this_property": ["r²SCAN+U+rVV10 single point, 12 runs (spin-polarised): from 7 s (18 atoms, 24 k-points) to 61 s (36 atoms, 15 k-points) on 16 vCPUs, summing to 3.9 min.", "UppASD, classical Heisenberg Monte Carlo temperature scan with the model's ground state (1 spin and 3 couplings per cell, supercells of some thousands of spins): 40 s on 16 vCPUs (AMD EPYC).", "Together these used 73 vCPU-minutes."]}}